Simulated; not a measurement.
{"formula": "Cd4ZnO5", "space_group": "I4", "property": "Bader charges", "method": {"name": "r²SCAN, with Bader's analysis of the density", "program": "our DFT code", "known_error": "In our tests on over 100 crystals, our DFT code's and VASP's mean charges of an element differed by 0.01 e in the median, and by about 0.3 e at most, in perchlorates, where our DFT code's match a calculation with all the electrons."}, "notes": ["A Bader charge is not an oxidation state: in a salt it's usually smaller, and in an alloy it also counts how the atoms share the space.", "Our own script averages the atoms' charges, and gives any maximum of the density on a bond between two like atoms of a non-metal or metalloid to those atoms.", "The remaining notes are on the crystal's structure and ground state.", "The gap of an oxide of Zn, Cd, In or tetravalent Sn in r²SCAN is often half the real one."], "values": {"mean_charges_e": {"Cd": 1.25, "Zn": 1.31, "O": -1.26}, "mean_basin_volumes_Å3": {"Cd": 13.7, "Zn": 9.5, "O": 12.0}}, "structure": {"cell": {"a": 7.285, "c": 4.677}, "sites": [["Cd", "8c", 0.0985, 0.2977, 0], ["Zn", "2a", 0, 0, 0.4823], ["O", "2a", 0, 0, 0.0239], ["O", "8c", 0.0885, 0.2823, 0.5037]], "relaxed_in": "r²SCAN", "starting_structure": "a calculated one from the Alexandria database"}, "ground_state": {"method": "r²SCAN", "program": "our DFT code", "energy_above_hull_meV_per_atom": 51, "magnetic_order": "none"}, "run_times": {"this_property": ["Our DFT code, r²SCAN single point with Bader charges (10 atoms, 320 k-points): 11 s on 4 vCPUs (AMD EPYC)."]}}